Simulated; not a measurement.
{"material": "Pd on AlGaN₂(0001)", "family": "contacts to nitride semiconductors", "design": {"semiconductor": "AlGaN2", "face": "(0001)", "contact": "Pd"}, "name": "Pd on AlGaN₂(0001)", "semiconductor": "AlGaN2", "semiconductor_face": "(0001)", "contact": "Pd", "contact_structure": "fcc", "contact_space_group": "Fm-3m", "spin": "none, so any magnetic order is left out", "terminating_element": null, "segregated_element": null, "method": "Periodic cells of alternating semiconductor and contact, each with two interfaces and its own orientation of the contact, which takes the strain. The learned potential PET-MAD chose each cell's endings and arrangement. Our DFT code then relaxed all but the semiconductor's middle in r²SCAN (PAW, 480 eV). A barrier joins r²SCAN's Fermi level to the bulk's HSE06 band edges through the electrostatic potential in that middle, with spin–orbit coupling in the valence edge. It is the named face's, and the interface energy is the mean of that face's and the opposite one's. The interface energy is against the bulk semiconductor and the strained contact, whose strain energy is the learned potential's, at the chemical potentials given, which are in the middle of any range that is left free, and against the pure element for any added atoms. That with no reservoir has each cell at the potentials that favour it least, of those that the two crystals allow with the difference between the two mixed elements held as given. A relaxation has settled once its forces are under 0.12 eV/Å and the next step promises under 0.03 eV, or once they are under 0.35 eV/Å and two steps have gained under 0.03 eV.", "check_against_measurements": {"summary": "This method failed its comparison with measurements on such contacts. Against published electron barriers of 13 contacts on GaN and AlN, it was 1.16 eV off (root mean square), though studies of n-type and p-type layers differ by more than that among themselves. Within one study, the difference between two contacts was 1.00 eV off, which is worse than the 0.42 eV of predicting none. AlGaN₂, BN, most compounds and interface energies are unchecked. That comparison came before the search was made to favour stoichiometric faces, and a rerun of most of its cases was still worse than predicting none. The calculated gaps of GaN and AlN are 3.15 and 5.61 eV, against a measured 3.43 (Liu et al., MRS Proceedings) and 6.02 (Physical Review B 82, 075208, 2010). So these values are this method's, and aren't known to be a real contact's.", "properties": {}}, "notes": ["across this face the ordered alloy is a stack of pure planes, and each face is tried with only three of its four endings, so which parent compound's layer the contact meets, and a surplus of up to a plane, needn't be a preference", "on this polar face the barrier is rough, as the potential's slope in the semiconductor's middle is followed in a straight line to the face", "every interface is clean and at 0 K; the search lets the outer 3 to 4 Å of each crystal mix, which for a reactive metal can take up most or all of the contact, as that may be only 11 Å thick", "the search is short and can miss the lowest arrangement, and the barriers have no image lowering or band bending", "the k-mesh is shifted to leave out the zone's centre, so states at a band's very edge aren't sampled; a negative barrier means that the Fermi level lies in the band, and its size is rough", "VASP supplied the band edges' small steps from the k-mesh to the true extrema, and the spin–orbit shift", "the two mixed elements' chemical potentials differ as the energies of formation of AlN and GaN do, or as nearly as the contact allows", "in choosing the cells, any more or less N than a stoichiometric face has was priced at whichever end of the semiconductor's range of chemical potentials favours it least", "AlGaN₂ is an ordered crystal, which stands for the alloy with equal parts", "the search could add or remove outer atoms, so the element that meets the contact needn't be the one that usually ends this face"], "caution": "Some of these results are doubtful; see the notes after them.", "electron_barrier_eV": 2.31, "hole_barrier_eV": 1.87, "hse06_band_gap_eV": 4.18, "interface_energy_J_per_m2": 0.02, "interface_energy_with_no_reservoir_J_per_m2": 0.69, "values_are": "means over the cells", "cells_without_a_result": 0, "barrier_standard_error_eV": 0.16, "barrier_standard_error_is": "from the 0.27 eV by which such a contact's cells usually scatter", "chemical_potentials_against_the_elements_eV": {"Al": -2.6, "Ga": -0.65, "N": -0.65, "Pd": 0.0}, "cells": [{"contact_face": "(111)", "contact_strains_percent": [-1.4, -1.4], "area_angstrom2": 25.7, "formula": "Al12Ga16N24Pd23", "electron_barrier_eV": 2.23, "hole_barrier_eV": 1.95, "interface_energy_J_per_m2": -0.36, "rough_electron_barrier_at_the_opposite_face_eV": 2.31, "k_mesh": [6, 6, 1], "largest_force_eV_per_angstrom": 0.096, "relaxation_settled": true, "thickest_mixed_layer_angstrom": 2.3, "contact_atoms": 23, "contact_atoms_over_3.6_angstrom_from_the_semiconductors": 10, "structure_from_the_learned_potential": {"lattice_angstrom": [[0.0, 5.448, 0.0], [-4.718, -2.724, 0.0], [-0.707, -3.068, 36.392]], "species": ["Pd", "Pd", "Pd", "Pd", "Ga", "Pd", "Pd", "Pd", "Pd", "Ga", "Ga", "N", "N", "N", "Al", "Al", "Al", "N", "N", "N", "Ga", "Ga", "Ga", "N", "N", "N", "Al", "Al", "Al", "N", "N", "N", "Ga", "Ga", "Ga", "N", "N", "N", "Al", "Al", "Al", "N", "N", "N", "Ga", "Ga", "Ga", "N", "N", "N", "Al", "Al", "Al", "N", "N", "N", "Ga", "Ga", "Ga", "Pd", "Pd", "Pd", "Ga", "Pd", "Pd", "Pd", "Pd", "Pd", "Pd", "Pd", "Pd", "Pd", "Pd", "Pd", "Pd"], "cartesian_positions_angstrom": [[-0.846, 0.337, -14.191], [-0.85, 3.031, -14.196], [-3.235, -1.034, -14.194], [-3.217, 1.687, -14.15], [-1.652, 4.382, -12.279], [-1.626, 1.678, -11.794], [-3.955, 3.084, -11.77], [-4.022, 0.354, -11.743], [-1.423, -0.553, -9.949], [-3.196, 1.682, -9.829], [-0.062, 1.682, -9.822], [-3.146, 1.813, -7.912], [0.002, 1.817, -7.907], [-1.573, 4.536, -7.808], [-3.123, -0.017, -7.315], [-0.02, 5.431, -7.31], [-1.574, 2.747, -7.325], [-3.156, 0.006, -5.426], [0.01, 0.006, -5.423], [-1.575, 2.714, -5.433], [-4.72, -0.906, -4.752], [-1.573, 4.54, -4.769], [-3.145, 1.817, -4.751], [-4.718, -0.908, -2.798], [-1.573, 4.54, -2.798], [-3.145, 1.816, -2.798], [-3.145, 0.0, -2.226], [0.0, 0.0, -2.226], [-1.573, 2.724, -2.226], [-3.145, 0.0, -0.334], [0.0, 0.0, -0.334], [-1.573, 2.724, -0.334], [-4.718, -0.908, 0.334], [-1.573, 4.54, 0.334], [-3.145, 1.816, 0.334], [-4.718, -0.908, 2.3], [-1.573, 4.54, 2.3], [-3.145, 1.816, 2.3], [-3.145, 0.0, 2.872], [0.0, 0.0, 2.872], [-1.573, 2.724, 2.872], [-3.146, 0.001, 4.765], [-0.001, 0.001, 4.771], [-1.574, 2.725, 4.771], [-4.716, -0.905, 5.429], [-1.577, 4.543, 5.429], [-3.146, 1.814, 5.429], [-3.146, 1.81, 7.397], [-4.712, -0.904, 7.397], [-1.578, -0.904, 7.397], [-4.718, -2.723, 7.948], [-1.573, 2.724, 7.948], [-3.145, 0.001, 7.985], [-4.718, -2.723, 9.843], [-1.574, 2.725, 9.842], [-3.146, 0.002, 9.917], [-1.554, 4.53, 10.547], [-0.021, 1.807, 10.548], [-3.146, 1.84, 10.548], [-0.93, 4.163, 12.923], [-0.634, 1.445, 12.927], [-3.135, 2.546, 12.928], [-3.137, -0.006, 13.253], [-1.566, 2.714, 15.298], [-1.559, 0.013, 15.306], [-3.908, -1.389, 15.306], [-3.946, 1.347, 15.307], [-2.351, 1.352, 17.612], [-4.711, -0.014, 17.6], [-2.353, 4.072, 17.6], [-4.709, 2.715, 17.626], [-3.14, -0.019, 19.898], [-0.776, 1.348, 19.912], [-3.138, 2.71, 19.913], [-0.781, 4.068, 19.876]]}, "structure_relaxed_in_r2scan": {"lattice_angstrom": [[0.0, 5.448, 0.0], [-4.718, -2.724, 0.0], [-0.717, -3.052, 36.408]], "species": ["Pd", "Pd", "Pd", "Pd", "Ga", "Pd", "Pd", "Pd", "Pd", "Ga", "Ga", "N", "N", "N", "Al", "Al", "Al", "N", "N", "N", "Ga", "Ga", "Ga", "N", "N", "N", "Al", "Al", "Al", "N", "N", "N", "Ga", "Ga", "Ga", "N", "N", "N", "Al", "Al", "Al", "N", "N", "N", "Ga", "Ga", "Ga", "N", "N", "N", "Al", "Al", "Al", "N", "N", "N", "Ga", "Ga", "Ga", "Pd", "Pd", "Pd", "Ga", "Pd", "Pd", "Pd", "Pd", "Pd", "Pd", "Pd", "Pd", "Pd", "Pd", "Pd", "Pd"], "cartesian_positions_angstrom": [[-0.842, 0.317, -14.178], [-0.831, 3.016, -14.197], [-3.224, -1.055, -14.184], [-3.206, 1.671, -14.141], [-1.639, 4.337, -12.271], [-1.611, 1.73, -11.786], [-3.993, 3.03, -11.753], [-3.947, 0.308, -11.731], [-1.534, -0.511, -9.955], [-3.174, 1.672, -9.822], [-0.043, 1.672, -9.822], [-3.151, 1.823, -7.902], [-0.001, 1.824, -7.901], [-1.575, 4.549, -7.805], [-3.128, -0.007, -7.316], [-0.023, 5.441, -7.314], [-1.576, 2.755, -7.329], [-3.157, 0.009, -5.419], [0.008, 0.009, -5.417], [-1.575, 2.719, -5.428], [-4.722, -0.903, -4.758], [-1.575, 4.543, -4.775], [-3.146, 1.82, -4.758], [-4.718, -0.908, -2.798], [-1.573, 4.54, -2.798], [-3.145, 1.816, -2.798], [-3.145, 0.0, -2.226], [0.0, 0.0, -2.226], [-1.573, 2.724, -2.226], [-3.145, 0.0, -0.334], [0.0, 0.0, -0.334], [-1.573, 2.724, -0.334], [-4.718, -0.908, 0.334], [-1.573, 4.54, 0.334], [-3.145, 1.816, 0.334], [-4.718, -0.908, 2.3], [-1.573, 4.54, 2.3], [-3.145, 1.816, 2.3], [-3.145, 0.0, 2.872], [0.0, 0.0, 2.872], [-1.573, 2.724, 2.872], [-3.145, 0.0, 4.76], [0.0, 0.0, 4.766], [-1.572, 2.724, 4.767], [-4.714, -0.906, 5.428], [-1.576, 4.543, 5.429], [-3.145, 1.812, 5.428], [-3.144, 1.808, 7.388], [-4.71, -0.905, 7.387], [-1.577, -0.904, 7.388], [-4.716, -2.724, 7.953], [-1.571, 2.724, 7.949], [-3.144, -0.0, 7.993], [-4.715, -2.723, 9.837], [-1.57, 2.723, 9.828], [-3.144, 0.0, 9.913], [-1.55, 4.525, 10.556], [-0.021, 1.806, 10.563], [-3.14, 1.842, 10.56], [-0.934, 4.153, 12.927], [-0.64, 1.441, 12.937], [-3.144, 2.542, 12.939], [-3.143, -0.018, 13.256], [-1.566, 2.712, 15.29], [-1.566, 0.009, 15.298], [-3.909, -1.396, 15.309], [-3.949, 1.335, 15.3], [-2.349, 1.354, 17.622], [-4.708, -0.016, 17.61], [-2.353, 4.075, 17.61], [-4.71, 2.711, 17.616], [-3.136, -0.016, 19.916], [-0.774, 1.348, 19.927], [-3.136, 2.71, 19.929], [-0.776, 4.072, 19.896]]}}, {"contact_face": "(111)", "contact_strains_percent": [0.4, 0.4], "area_angstrom2": 60.0, "formula": "Al28Ga35N56Pd54", "electron_barrier_eV": 2.35, "hole_barrier_eV": 1.83, "interface_energy_J_per_m2": 0.22, "rough_electron_barrier_at_the_opposite_face_eV": 1.23, "k_mesh": [4, 4, 1], "largest_force_eV_per_angstrom": 0.097, "relaxation_settled": true, "thickest_mixed_layer_angstrom": 2.4, "contact_atoms": 54, "contact_atoms_over_3.6_angstrom_from_the_semiconductors": 33, "structure_from_the_learned_potential": {"lattice_angstrom": [[-1.573, 8.172, 0.0], [-6.291, -5.448, 0.0], [-0.474, -4.61, 35.977]], "species": ["Pd", "Pd", "Pd", "Pd", "Pd", "Pd", "Pd", "Pd", "Pd", "Ga", "Pd", "Pd", "Pd", "Pd", "Pd", "Pd", "Pd", "Pd", "Pd", "Ga", "Ga", "Ga", "Ga", "Ga", "Ga", "N", "N", "N", "N", "N", "N", "N", "Al", "Al", "Al", "Al", "Al", "Al", "Al", "N", "N", "N", "N", "N", "N", "N", "Ga", "Ga", "Ga", "Ga", "Ga", "Ga", "Ga", "N", "N", "N", "N", "N", "N", "N", "Al", "Al", "Al", "Al", "Al", "Al", "Al", "N", "N", "N", "N", "N", "N", "N", "Ga", "Ga", "Ga", "Ga", "Ga", "Ga", "Ga", "N", "N", "N", "N", "N", "N", "N", "Al", "Al", "Al", "Al", "Al", "Al", "Al", "N", "N", "N", "N", "N", "N", "N", "Ga", "Ga", "Ga", "Ga", "Ga", "Ga", "Ga", "N", "N", "N", "N", "N", "N", "N", "Al", "Al", "Al", "Al", "Al", "Al", "Al", "N", "N", "N", "N", "N", "N", "N", "Ga", "Ga", "Ga", "Ga", "Ga", "Ga", "Ga", "Pd", "Pd", "Pd", "Pd", "Pd", "Pd", "Pd", "Pd", "Pd", "Pd", "Pd", "Pd", "Pd", "Pd", "Pd", "Pd", "Pd", "Pd", "Pd", "Pd", "Pd", "Pd", "Pd", "Pd", "Pd", "Pd", "Pd", "Pd", "Pd", "Pd", "Pd", "Pd", "Pd", "Pd", "Pd", "Pd"], "cartesian_positions_angstrom": [[-6.789, 3.334, -14.165], [-5.721, -2.038, -14.161], [-1.594, 1.568, -14.16], [-2.646, 6.994, -14.072], [-4.677, 5.159, -14.049], [-2.066, 4.32, -14.048], [-4.171, 2.444, -14.043], [-6.257, 0.663, -14.052], [-3.676, -0.253, -14.047], [-6.26, -3.563, -12.319], [-7.444, 1.878, -11.821], [-2.12, 0.157, -11.812], [-5.329, 3.574, -11.789], [-2.507, 2.855, -11.784], [-4.142, -1.909, -11.777], [-6.656, -0.897, -11.775], [-3.125, 5.489, -11.538], [-4.694, 0.964, -11.521], [-6.429, -3.936, -9.965], [-4.827, 4.838, -9.846], [-1.727, 4.312, -9.844], [-4.987, -0.836, -9.845], [-1.25, -0.88, -9.836], [-6.16, 2.141, -9.839], [-2.924, 1.568, -9.833], [-4.744, -0.899, -7.928], [-4.721, 4.569, -7.926], [-1.591, 4.522, -7.921], [-6.267, 1.835, -7.918], [-3.136, 1.791, -7.914], [-1.552, -0.926, -7.905], [-6.29, -3.633, -7.792], [-4.695, 2.734, -7.322], [-6.31, 0.014, -7.322], [-4.754, -2.729, -7.307], [-6.278, -5.417, -7.295], [-3.144, -0.023, -7.316], [-1.548, 2.695, -7.296], [-3.145, 5.447, -7.304], [-4.711, -2.714, -5.427], [-6.297, 0.003, -5.45], [-3.148, -0.005, -5.445], [-4.714, 2.729, -5.449], [0.002, -0.013, -5.417], [-1.584, 2.73, -5.419], [-3.147, 5.446, -5.436], [-6.291, -3.632, -4.757], [-1.575, 4.54, -4.746], [-4.722, -0.906, -4.749], [-6.288, 1.818, -4.75], [-1.572, -0.91, -4.747], [-3.147, 1.815, -4.75], [-4.72, 4.544, -4.748], [-6.291, -3.632, -2.798], [-1.573, 4.54, -2.798], [-4.718, -0.908, -2.798], [-6.291, 1.816, -2.798], [-1.573, -0.908, -2.798], [-3.145, 1.816, -2.798], [-4.718, 4.54, -2.798], [-4.718, -2.724, -2.226], [-6.291, 0.0, -2.226], [-3.145, 0.0, -2.226], [-4.718, 2.724, -2.226], [0.0, 0.0, -2.226], [-1.573, 2.724, -2.226], [-3.145, 5.448, -2.226], [-4.718, -2.724, -0.334], [-6.291, 0.0, -0.334], [-3.145, 0.0, -0.334], [-4.718, 2.724, -0.334], [0.0, 0.0, -0.334], [-1.573, 2.724, -0.334], [-3.145, 5.448, -0.334], [-6.291, -3.632, 0.334], [-1.573, 4.54, 0.334], [-4.718, -0.908, 0.334], [-6.291, 1.816, 0.334], [-1.573, -0.908, 0.334], [-3.145, 1.816, 0.334], [-4.718, 4.54, 0.334], [-6.291, -3.632, 2.3], [-1.573, 4.54, 2.3], [-4.718, -0.908, 2.3], [-6.291, 1.816, 2.3], [-1.573, -0.908, 2.3], [-3.145, 1.816, 2.3], [-4.718, 4.54, 2.3], [-4.718, -2.724, 2.872], [-6.291, 0.0, 2.872], [-3.145, 0.0, 2.872], [-4.718, 2.724, 2.872], [0.0, 0.0, 2.872], [-1.573, 2.724, 2.872], [-3.145, 5.448, 2.872], [-4.72, -2.723, 4.767], [-6.292, 0.001, 4.766], [-3.146, 0.001, 4.767], [-4.719, 2.725, 4.766], [-0.001, 0.001, 4.766], [-1.574, 2.725, 4.765], [-3.146, 5.448, 4.767], [-6.293, -3.631, 5.429], [-1.572, 4.54, 5.43], [-4.72, -0.906, 5.43], [-6.292, 1.817, 5.43], [-1.573, -0.906, 5.43], [-3.146, 1.818, 5.43], [-4.719, 4.54, 5.43], [-6.293, -3.632, 7.393], [-3.144, 1.819, 7.393], [-1.57, 4.539, 7.393], [-6.29, 1.816, 7.394], [-1.571, -0.905, 7.395], [-4.721, -0.907, 7.396], [-4.717, 4.538, 7.396], [-3.141, 5.449, 7.957], [-4.721, -2.726, 7.957], [-3.147, 0.004, 7.959], [-6.286, -5.445, 7.965], [-4.718, 2.719, 7.966], [-6.294, 0.004, 7.966], [-1.572, 2.725, 7.97], [-4.722, -2.732, 9.856], [-3.136, 5.452, 9.856], [-3.154, 0.008, 9.858], [-1.573, 2.726, 9.872], [-7.862, 2.723, 9.868], [-4.721, 2.72, 9.87], [-6.293, 0.006, 9.872], [-4.702, 4.54, 10.518], [-1.583, -0.89, 10.526], [-4.73, -0.922, 10.529], [-1.569, 4.544, 10.577], [-6.294, -3.639, 10.578], [-3.146, 1.82, 10.582], [-6.29, 1.819, 10.605], [-6.776, 0.289, 12.794], [-7.257, 3.029, 12.79], [-4.646, 2.075, 12.796], [-2.019, 1.179, 12.81], [-6.227, -2.418, 12.82], [-2.578, 3.908, 12.829], [-3.086, 6.636, 12.897], [-4.122, -0.627, 12.895], [-5.181, 4.832, 12.901], [-0.458, 1.495, 15.102], [-3.086, 2.389, 15.115], [-0.991, 4.222, 15.112], [-5.185, 0.591, 15.125], [-1.5, 6.943, 15.12], [-5.708, 3.296, 15.117], [-2.552, -0.318, 15.156], [-3.609, 5.116, 15.155], [-4.663, -2.133, 15.148], [-6.226, 1.794, 17.377], [-2.037, 5.426, 17.375], [-5.705, -0.924, 17.379], [-4.139, 3.594, 17.377], [-1.51, 2.699, 17.365], [-5.179, -3.652, 17.354], [-3.606, 0.882, 17.4], [-0.977, -0.014, 17.376], [-3.086, -1.838, 17.392], [-6.74, 0.276, 19.605], [-2.566, 3.902, 19.598], [-6.211, -2.457, 19.604], [-4.664, 2.089, 19.646], [-2.028, 1.194, 19.643], [-7.27, 3.023, 19.608], [-4.124, -0.636, 19.655], [-3.083, 6.649, 19.607], [-5.195, 4.81, 19.612]]}, "structure_relaxed_in_r2scan": {"lattice_angstrom": [[-1.573, 8.172, 0.0], [-6.291, -5.448, 0.0], [-0.493, -4.651, 35.99]], "species": ["Pd", "Pd", "Pd", "Pd", "Pd", "Pd", "Pd", "Pd", "Pd", "Ga", "Pd", "Pd", "Pd", "Pd", "Pd", "Pd", "Pd", "Pd", "Pd", "Ga", "Ga", "Ga", "Ga", "Ga", "Ga", "N", "N", "N", "N", "N", "N", "N", "Al", "Al", "Al", "Al", "Al", "Al", "Al", "N", "N", "N", "N", "N", "N", "N", "Ga", "Ga", "Ga", "Ga", "Ga", "Ga", "Ga", "N", "N", "N", "N", "N", "N", "N", "Al", "Al", "Al", "Al", "Al", "Al", "Al", "N", "N", "N", "N", "N", "N", "N", "Ga", "Ga", "Ga", "Ga", "Ga", "Ga", "Ga", "N", "N", "N", "N", "N", "N", "N", "Al", "Al", "Al", "Al", "Al", "Al", "Al", "N", "N", "N", "N", "N", "N", "N", "Ga", "Ga", "Ga", "Ga", "Ga", "Ga", "Ga", "N", "N", "N", "N", "N", "N", "N", "Al", "Al", "Al", "Al", "Al", "Al", "Al", "N", "N", "N", "N", "N", "N", "N", "Ga", "Ga", "Ga", "Ga", "Ga", "Ga", "Ga", "Pd", "Pd", "Pd", "Pd", "Pd", "Pd", "Pd", "Pd", "Pd", "Pd", "Pd", "Pd", "Pd", "Pd", "Pd", "Pd", "Pd", "Pd", "Pd", "Pd", "Pd", "Pd", "Pd", "Pd", "Pd", "Pd", "Pd", "Pd", "Pd", "Pd", "Pd", "Pd", "Pd", "Pd", "Pd", "Pd"], "cartesian_positions_angstrom": [[-6.769, 3.389, -14.165], [-5.702, -2.01, -14.149], [-1.578, 1.62, -14.152], [-2.629, 7.049, -14.074], [-4.653, 5.21, -14.049], [-2.047, 4.369, -14.044], [-4.157, 2.498, -14.048], [-6.245, 0.71, -14.035], [-3.664, -0.205, -14.035], [-6.258, -3.562, -12.315], [-7.456, 1.86, -11.804], [-2.136, 0.141, -11.787], [-5.331, 3.556, -11.79], [-2.512, 2.847, -11.788], [-4.13, -1.923, -11.762], [-6.654, -0.917, -11.754], [-3.124, 5.471, -11.489], [-4.707, 0.952, -11.497], [-6.419, -3.882, -9.957], [-4.859, 4.816, -9.844], [-1.723, 4.27, -9.835], [-4.99, -0.855, -9.844], [-1.244, -0.878, -9.83], [-6.163, 2.147, -9.838], [-2.932, 1.571, -9.838], [-4.746, -0.906, -7.915], [-4.727, 4.564, -7.912], [-1.594, 4.512, -7.904], [-6.272, 1.83, -7.908], [-3.139, 1.786, -7.905], [-1.55, -0.928, -7.895], [-6.294, -3.64, -7.775], [-4.7, 2.728, -7.326], [-6.312, 0.008, -7.328], [-4.755, -2.733, -7.307], [-6.279, -5.425, -7.298], [-3.146, -0.027, -7.323], [-1.554, 2.689, -7.298], [-3.148, 5.441, -7.311], [-4.712, -2.719, -5.417], [-6.298, -0.001, -5.441], [-3.147, -0.01, -5.438], [-4.714, 2.726, -5.44], [0.002, -0.016, -5.409], [-1.584, 2.724, -5.41], [-3.147, 5.442, -5.429], [-6.291, -3.636, -4.762], [-1.576, 4.537, -4.752], [-4.722, -0.908, -4.755], [-6.287, 1.813, -4.755], [-1.572, -0.914, -4.753], [-3.148, 1.81, -4.755], [-4.719, 4.54, -4.753], [-6.291, -3.632, -2.798], [-1.573, 4.54, -2.798], [-4.718, -0.908, -2.798], [-6.291, 1.816, -2.798], [-1.573, -0.908, -2.798], [-3.145, 1.816, -2.798], [-4.718, 4.54, -2.798], [-4.718, -2.724, -2.226], [-6.291, 0.0, -2.226], [-3.145, 0.0, -2.226], [-4.718, 2.724, -2.226], [0.0, 0.0, -2.226], [-1.573, 2.724, -2.226], [-3.145, 5.448, -2.226], [-4.718, -2.724, -0.334], [-6.291, 0.0, -0.334], [-3.145, 0.0, -0.334], [-4.718, 2.724, -0.334], [0.0, 0.0, -0.334], [-1.573, 2.724, -0.334], [-3.145, 5.448, -0.334], [-6.291, -3.632, 0.334], [-1.573, 4.54, 0.334], [-4.718, -0.908, 0.334], [-6.291, 1.816, 0.334], [-1.573, -0.908, 0.334], [-3.145, 1.816, 0.334], [-4.718, 4.54, 0.334], [-6.291, -3.632, 2.3], [-1.573, 4.54, 2.3], [-4.718, -0.908, 2.3], [-6.291, 1.816, 2.3], [-1.573, -0.908, 2.3], [-3.145, 1.816, 2.3], [-4.718, 4.54, 2.3], [-4.718, -2.724, 2.872], [-6.291, 0.0, 2.872], [-3.145, 0.0, 2.872], [-4.718, 2.724, 2.872], [0.0, 0.0, 2.872], [-1.573, 2.724, 2.872], [-3.145, 5.448, 2.872], [-4.718, -2.724, 4.763], [-6.291, 0.0, 4.761], [-3.146, -0.0, 4.763], [-4.719, 2.723, 4.761], [0.0, -0.001, 4.761], [-1.573, 2.724, 4.76], [-3.146, 5.448, 4.763], [-6.293, -3.633, 5.427], [-1.572, 4.539, 5.427], [-4.72, -0.908, 5.428], [-6.291, 1.815, 5.429], [-1.572, -0.907, 5.428], [-3.146, 1.817, 5.427], [-4.718, 4.538, 5.428], [-6.294, -3.634, 7.384], [-3.146, 1.817, 7.385], [-1.571, 4.538, 7.385], [-6.291, 1.815, 7.389], [-1.571, -0.906, 7.389], [-4.722, -0.907, 7.389], [-4.718, 4.536, 7.389], [-3.142, 5.447, 7.957], [-4.723, -2.727, 7.957], [-3.147, 0.003, 7.959], [-6.286, -5.446, 7.969], [-4.718, 2.717, 7.968], [-6.296, 0.002, 7.97], [-1.574, 2.723, 7.969], [-4.724, -2.735, 9.846], [-3.136, 5.451, 9.847], [-3.154, 0.005, 9.851], [-1.574, 2.723, 9.86], [-7.859, 2.724, 9.867], [-4.719, 2.718, 9.866], [-6.296, 0.003, 9.87], [-4.703, 4.541, 10.52], [-1.582, -0.894, 10.532], [-4.729, -0.925, 10.534], [-1.574, 4.537, 10.594], [-6.296, -3.634, 10.593], [-3.142, 1.816, 10.596], [-6.289, 1.816, 10.622], [-6.772, 0.28, 12.8], [-7.274, 3.014, 12.801], [-4.654, 2.081, 12.793], [-2.031, 1.177, 12.809], [-6.232, -2.437, 12.828], [-2.576, 3.907, 12.832], [-3.093, 6.637, 12.901], [-4.134, -0.642, 12.899], [-5.178, 4.821, 12.905], [-0.452, 1.51, 15.105], [-3.086, 2.405, 15.11], [-0.986, 4.246, 15.11], [-5.185, 0.611, 15.124], [-1.494, 6.965, 15.126], [-5.703, 3.313, 15.121], [-2.552, -0.299, 15.155], [-3.598, 5.138, 15.157], [-4.659, -2.118, 15.154], [-6.227, 1.803, 17.395], [-2.036, 5.435, 17.387], [-5.705, -0.918, 17.389], [-4.136, 3.603, 17.384], [-1.51, 2.706, 17.368], [-5.178, -3.65, 17.371], [-3.607, 0.892, 17.408], [-0.979, -0.007, 17.393], [-3.085, -1.832, 17.407], [-6.745, 0.265, 19.623], [-2.573, 3.893, 19.619], [-6.223, -2.469, 19.623], [-4.673, 2.08, 19.664], [-2.038, 1.185, 19.664], [-7.28, 3.011, 19.641], [-4.128, -0.649, 19.671], [-3.088, 6.636, 19.632], [-5.2, 4.796, 19.636]]}}, {"contact_face": "(111)", "contact_strains_percent": [0.4, 0.4], "area_angstrom2": 60.0, "formula": "Al28Ga35N56Pd54", "electron_barrier_eV": 2.35, "hole_barrier_eV": 1.83, "interface_energy_J_per_m2": 0.21, "rough_electron_barrier_at_the_opposite_face_eV": 1.23, "k_mesh": [4, 4, 1], "largest_force_eV_per_angstrom": 0.097, "relaxation_settled": true, "thickest_mixed_layer_angstrom": 2.4, "contact_atoms": 54, "contact_atoms_over_3.6_angstrom_from_the_semiconductors": 32, "structure_from_the_learned_potential": {"lattice_angstrom": [[-1.573, 8.172, 0.0], [-6.291, -5.448, 0.0], [0.016, 0.598, 35.979]], "species": ["Pd", "Pd", "Pd", "Pd", "Pd", "Pd", "Pd", "Pd", "Pd", "Ga", "Pd", "Pd", "Pd", "Pd", "Pd", "Pd", "Pd", "Pd", "Pd", "Ga", "Ga", "Ga", "Ga", "Ga", "Ga", "N", "N", "N", "N", "N", "N", "N", "Al", "Al", "Al", "Al", "Al", "Al", "Al", "N", "N", "N", "N", "N", "N", "N", "Ga", "Ga", "Ga", "Ga", "Ga", "Ga", "Ga", "N", "N", "N", "N", "N", "N", "N", "Al", "Al", "Al", "Al", "Al", "Al", "Al", "N", "N", "N", "N", "N", "N", "N", "Ga", "Ga", "Ga", "Ga", "Ga", "Ga", "Ga", "N", "N", "N", "N", "N", "N", "N", "Al", "Al", "Al", "Al", "Al", "Al", "Al", "N", "N", "N", "N", "N", "N", "N", "Ga", "Ga", "Ga", "Ga", "Ga", "Ga", "Ga", "N", "N", "N", "N", "N", "N", "N", "Al", "Al", "Al", "Al", "Al", "Al", "Al", "N", "N", "N", "N", "N", "N", "N", "Ga", "Ga", "Ga", "Ga", "Ga", "Ga", "Ga", "Pd", "Pd", "Pd", "Pd", "Pd", "Pd", "Pd", "Pd", "Pd", "Pd", "Pd", "Pd", "Pd", "Pd", "Pd", "Pd", "Pd", "Pd", "Pd", "Pd", "Pd", "Pd", "Pd", "Pd", "Pd", "Pd", "Pd", "Pd", "Pd", "Pd", "Pd", "Pd", "Pd", "Pd", "Pd", "Pd"], "cartesian_positions_angstrom": [[-0.51, 0.292, -14.168], [-4.628, -3.321, -14.165], [-1.016, 3.079, -14.163], [-3.133, 1.257, -14.074], [-5.735, 2.098, -14.054], [-5.158, -0.582, -14.051], [-2.556, -1.505, -14.057], [-1.544, 5.747, -14.049], [-3.634, 3.972, -14.048], [-6.216, -3.608, -12.323], [-2.093, 0.126, -11.823], [-2.496, 2.828, -11.813], [-7.435, 1.86, -11.804], [-6.641, -0.941, -11.783], [-4.097, -1.938, -11.784], [-5.305, 3.551, -11.774], [-4.673, 0.923, -11.538], [-3.085, 5.457, -11.526], [-6.606, -3.717, -9.968], [-4.984, -0.883, -9.855], [-6.113, 2.078, -9.851], [-4.784, 4.823, -9.845], [-1.228, -0.874, -9.84], [-2.945, 1.558, -9.84], [-1.684, 4.24, -9.836], [-4.74, -0.902, -7.933], [-4.719, 4.57, -7.928], [-6.268, 1.836, -7.93], [-1.589, 4.521, -7.914], [-1.545, -0.921, -7.916], [-3.146, 1.791, -7.912], [-6.29, -3.634, -7.794], [-6.307, 0.011, -7.325], [-4.753, -2.729, -7.309], [-4.697, 2.736, -7.321], [-3.144, -0.023, -7.321], [-1.552, 2.692, -7.294], [-6.274, -5.415, -7.299], [-3.139, 5.449, -7.308], [-4.711, -2.715, -5.429], [-6.296, 0.004, -5.452], [-3.146, -0.007, -5.448], [-4.716, 2.731, -5.449], [0.003, -0.012, -5.421], [-1.586, 2.728, -5.416], [-3.146, 5.448, -5.439], [-6.291, -3.631, -4.759], [-1.575, 4.54, -4.749], [-4.721, -0.906, -4.752], [-6.288, 1.818, -4.75], [-1.571, -0.909, -4.749], [-3.148, 1.814, -4.751], [-4.719, 4.545, -4.749], [-6.291, -3.632, -2.798], [-1.573, 4.54, -2.798], [-4.718, -0.908, -2.798], [-6.291, 1.816, -2.798], [-1.573, -0.908, -2.798], [-3.145, 1.816, -2.798], [-4.718, 4.54, -2.798], [-4.718, -2.724, -2.226], [-6.291, 0.0, -2.226], [-3.145, 0.0, -2.226], [-4.718, 2.724, -2.226], [0.0, 0.0, -2.226], [-1.573, 2.724, -2.226], [-3.145, 5.448, -2.226], [-4.718, -2.724, -0.334], [-6.291, 0.0, -0.334], [-3.145, 0.0, -0.334], [-4.718, 2.724, -0.334], [0.0, 0.0, -0.334], [-1.573, 2.724, -0.334], [-3.145, 5.448, -0.334], [-6.291, -3.632, 0.334], [-1.573, 4.54, 0.334], [-4.718, -0.908, 0.334], [-6.291, 1.816, 0.334], [-1.573, -0.908, 0.334], [-3.145, 1.816, 0.334], [-4.718, 4.54, 0.334], [-6.291, -3.632, 2.3], [-1.573, 4.54, 2.3], [-4.718, -0.908, 2.3], [-6.291, 1.816, 2.3], [-1.573, -0.908, 2.3], [-3.145, 1.816, 2.3], [-4.718, 4.54, 2.3], [-4.718, -2.724, 2.872], [-6.291, 0.0, 2.872], [-3.145, 0.0, 2.872], [-4.718, 2.724, 2.872], [0.0, 0.0, 2.872], [-1.573, 2.724, 2.872], [-3.145, 5.448, 2.872], [-4.72, -2.723, 4.764], [-6.292, 0.0, 4.766], [-3.146, 0.001, 4.765], [-4.72, 2.724, 4.765], [-0.001, 0.001, 4.766], [-1.574, 2.725, 4.765], [-3.147, 5.45, 4.766], [-6.292, -3.63, 5.429], [-1.574, 4.54, 5.43], [-4.718, -0.908, 5.429], [-6.291, 1.817, 5.43], [-1.574, -0.906, 5.43], [-3.146, 1.817, 5.43], [-4.72, 4.541, 5.429], [-4.721, 4.539, 7.392], [-6.29, -3.629, 7.393], [-4.715, -0.909, 7.393], [-3.146, 1.816, 7.394], [-6.289, 1.82, 7.396], [-1.576, -0.908, 7.397], [-1.571, 4.537, 7.397], [-6.286, 0.001, 7.956], [-3.148, 5.445, 7.957], [-6.293, -5.443, 7.958], [-4.713, 2.727, 7.966], [-3.149, 0.004, 7.967], [-4.718, -2.723, 7.969], [-1.573, 2.718, 7.967], [-6.282, 0.005, 9.855], [-3.148, 5.439, 9.855], [-0.01, 0.007, 9.857], [-4.719, -2.723, 9.87], [-4.716, 2.725, 9.87], [-1.574, 2.72, 9.872], [-3.149, 0.006, 9.873], [-1.556, 4.54, 10.518], [-6.302, 1.834, 10.522], [-1.586, -0.923, 10.526], [-4.715, -0.905, 10.574], [-4.722, 4.536, 10.577], [-6.291, -3.629, 10.579], [-3.146, 1.82, 10.607], [-3.634, 0.309, 12.794], [-4.124, 3.052, 12.793], [-1.506, 2.105, 12.796], [-5.169, -4.241, 12.81], [-3.091, -2.396, 12.813], [-5.728, -1.516, 12.827], [-0.979, -0.602, 12.89], [-6.236, 1.208, 12.898], [-2.045, 4.858, 12.899], [-3.091, 1.821, 15.093], [-4.659, -2.719, 15.119], [-0.461, 0.925, 15.125], [-5.702, 2.732, 15.131], [-2.568, -0.898, 15.119], [-5.176, -0.003, 15.135], [-3.626, 4.543, 15.123], [-0.992, 3.631, 15.13], [-1.512, 6.362, 15.162], [-7.281, 2.429, 17.383], [-5.189, 4.241, 17.376], [-3.092, 6.057, 17.359], [-6.754, -0.294, 17.386], [-4.658, 1.517, 17.392], [-2.576, 3.335, 17.369], [-6.232, -3.012, 17.373], [-4.126, -1.202, 17.376], [-2.041, 0.617, 17.367], [-6.233, 1.211, 19.652], [-4.145, 3.041, 19.642], [-2.054, 4.861, 19.609], [-5.698, -1.495, 19.606], [-3.603, 0.313, 19.641], [-1.527, 2.132, 19.596], [-5.183, -4.24, 19.604], [-3.068, -2.408, 19.607], [-0.994, -0.616, 19.606]]}, "structure_relaxed_in_r2scan": {"lattice_angstrom": [[-1.573, 8.172, 0.0], [-6.291, -5.448, 0.0], [0.021, 0.644, 35.989]], "species": ["Pd", "Pd", "Pd", "Pd", "Pd", "Pd", "Pd", "Pd", "Pd", "Ga", "Pd", "Pd", "Pd", "Pd", "Pd", "Pd", "Pd", "Pd", "Pd", "Ga", "Ga", "Ga", "Ga", "Ga", "Ga", "N", "N", "N", "N", "N", "N", "N", "Al", "Al", "Al", "Al", "Al", "Al", "Al", "N", "N", "N", "N", "N", "N", "N", "Ga", "Ga", "Ga", "Ga", "Ga", "Ga", "Ga", "N", "N", "N", "N", "N", "N", "N", "Al", "Al", "Al", "Al", "Al", "Al", "Al", "N", "N", "N", "N", "N", "N", "N", "Ga", "Ga", "Ga", "Ga", "Ga", "Ga", "Ga", "N", "N", "N", "N", "N", "N", "N", "Al", "Al", "Al", "Al", "Al", "Al", "Al", "N", "N", "N", "N", "N", "N", "N", "Ga", "Ga", "Ga", "Ga", "Ga", "Ga", "Ga", "N", "N", "N", "N", "N", "N", "N", "Al", "Al", "Al", "Al", "Al", "Al", "Al", "N", "N", "N", "N", "N", "N", "N", "Ga", "Ga", "Ga", "Ga", "Ga", "Ga", "Ga", "Pd", "Pd", "Pd", "Pd", "Pd", "Pd", "Pd", "Pd", "Pd", "Pd", "Pd", "Pd", "Pd", "Pd", "Pd", "Pd", "Pd", "Pd", "Pd", "Pd", "Pd", "Pd", "Pd", "Pd", "Pd", "Pd", "Pd", "Pd", "Pd", "Pd", "Pd", "Pd", "Pd", "Pd", "Pd", "Pd"], "cartesian_positions_angstrom": [[-0.521, 0.265, -14.153], [-4.636, -3.376, -14.156], [-1.026, 3.025, -14.16], [-3.148, 1.203, -14.07], [-5.748, 2.049, -14.048], [-5.169, -0.638, -14.053], [-2.559, -1.557, -14.035], [-1.547, 5.702, -14.026], [-3.639, 3.915, -14.051], [-6.213, -3.608, -12.312], [-2.111, 0.134, -11.791], [-2.489, 2.844, -11.806], [-7.436, 1.882, -11.784], [-6.627, -0.923, -11.765], [-4.089, -1.928, -11.765], [-5.293, 3.557, -11.776], [-4.679, 0.943, -11.502], [-3.073, 5.469, -11.487], [-6.578, -3.682, -9.955], [-4.979, -0.875, -9.848], [-6.114, 2.12, -9.843], [-4.805, 4.825, -9.844], [-1.223, -0.863, -9.831], [-2.937, 1.582, -9.837], [-1.675, 4.233, -9.828], [-4.741, -0.896, -7.916], [-4.722, 4.578, -7.912], [-6.269, 1.845, -7.915], [-1.59, 4.526, -7.898], [-1.542, -0.912, -7.902], [-3.144, 1.798, -7.899], [-6.292, -3.627, -7.776], [-6.307, 0.018, -7.329], [-4.752, -2.721, -7.309], [-4.698, 2.742, -7.323], [-3.143, -0.015, -7.324], [-1.553, 2.701, -7.296], [-6.275, -5.411, -7.3], [-3.14, 5.455, -7.313], [-4.71, -2.713, -5.418], [-6.295, 0.006, -5.442], [-3.144, -0.004, -5.439], [-4.714, 2.733, -5.438], [0.005, -0.009, -5.411], [-1.584, 2.73, -5.408], [-3.145, 5.45, -5.43], [-6.29, -3.63, -4.762], [-1.574, 4.543, -4.753], [-4.72, -0.903, -4.756], [-6.286, 1.819, -4.754], [-1.57, -0.908, -4.753], [-3.147, 1.815, -4.755], [-4.717, 4.547, -4.753], [-6.291, -3.632, -2.798], [-1.573, 4.54, -2.798], [-4.718, -0.908, -2.798], [-6.291, 1.816, -2.798], [-1.573, -0.908, -2.798], [-3.145, 1.816, -2.798], [-4.718, 4.54, -2.798], [-4.718, -2.724, -2.226], [-6.291, 0.0, -2.226], [-3.145, 0.0, -2.226], [-4.718, 2.724, -2.226], [0.0, 0.0, -2.226], [-1.573, 2.724, -2.226], [-3.145, 5.448, -2.226], [-4.718, -2.724, -0.334], [-6.291, 0.0, -0.334], [-3.145, 0.0, -0.334], [-4.718, 2.724, -0.334], [0.0, 0.0, -0.334], [-1.573, 2.724, -0.334], [-3.145, 5.448, -0.334], [-6.291, -3.632, 0.334], [-1.573, 4.54, 0.334], [-4.718, -0.908, 0.334], [-6.291, 1.816, 0.334], [-1.573, -0.908, 0.334], [-3.145, 1.816, 0.334], [-4.718, 4.54, 0.334], [-6.291, -3.632, 2.3], [-1.573, 4.54, 2.3], [-4.718, -0.908, 2.3], [-6.291, 1.816, 2.3], [-1.573, -0.908, 2.3], [-3.145, 1.816, 2.3], [-4.718, 4.54, 2.3], [-4.718, -2.724, 2.872], [-6.291, 0.0, 2.872], [-3.145, 0.0, 2.872], [-4.718, 2.724, 2.872], [0.0, 0.0, 2.872], [-1.573, 2.724, 2.872], [-3.145, 5.448, 2.872], [-4.718, -2.724, 4.76], [-6.291, 0.0, 4.763], [-3.145, 0.001, 4.761], [-4.718, 2.724, 4.761], [-0.0, 0.0, 4.763], [-1.574, 2.724, 4.761], [-3.145, 5.449, 4.763], [-6.291, -3.63, 5.427], [-1.573, 4.539, 5.428], [-4.717, -0.908, 5.427], [-6.29, 1.818, 5.428], [-1.574, -0.907, 5.428], [-3.146, 1.816, 5.43], [-4.719, 4.54, 5.427], [-4.721, 4.54, 7.384], [-6.291, -3.628, 7.384], [-4.715, -0.908, 7.384], [-3.146, 1.817, 7.39], [-6.289, 1.82, 7.389], [-1.576, -0.906, 7.389], [-1.572, 4.538, 7.389], [-6.286, 0.0, 7.956], [-3.15, 5.446, 7.958], [-6.293, -5.442, 7.958], [-4.713, 2.729, 7.97], [-3.15, 0.004, 7.97], [-4.718, -2.723, 7.969], [-1.572, 2.72, 7.968], [-6.28, 0.004, 9.846], [-3.151, 5.44, 9.849], [-0.008, 0.01, 9.849], [-4.718, -2.723, 9.86], [-4.714, 2.728, 9.869], [-1.572, 2.722, 9.866], [-3.149, 0.006, 9.87], [-1.557, 4.544, 10.523], [-6.301, 1.831, 10.526], [-1.582, -0.922, 10.533], [-4.716, -0.91, 10.593], [-4.724, 4.542, 10.601], [-6.286, -3.628, 10.598], [-3.143, 1.821, 10.618], [-3.636, 0.32, 12.798], [-4.117, 3.057, 12.798], [-1.507, 2.107, 12.787], [-5.167, -4.236, 12.815], [-3.088, -2.391, 12.827], [-5.73, -1.502, 12.834], [-0.992, -0.603, 12.896], [-6.237, 1.231, 12.902], [-2.033, 4.862, 12.903], [-3.096, 1.806, 15.094], [-4.669, -2.737, 15.117], [-0.467, 0.912, 15.123], [-5.709, 2.721, 15.134], [-2.58, -0.916, 15.126], [-5.184, -0.017, 15.131], [-3.635, 4.527, 15.127], [-0.996, 3.612, 15.128], [-1.524, 6.348, 15.169], [-7.282, 2.425, 17.398], [-5.194, 4.238, 17.393], [-3.094, 6.056, 17.379], [-6.755, -0.3, 17.394], [-4.661, 1.51, 17.4], [-2.58, 3.33, 17.379], [-6.237, -3.018, 17.382], [-4.131, -1.208, 17.388], [-2.04, 0.61, 17.38], [-6.228, 1.223, 19.672], [-4.144, 3.057, 19.659], [-2.047, 4.877, 19.63], [-5.695, -1.485, 19.626], [-3.595, 0.322, 19.66], [-1.527, 2.146, 19.615], [-5.184, -4.225, 19.628], [-3.066, -2.392, 19.632], [-0.988, -0.6, 19.642]]}}], "notes_on_the_results": {"notes": ["in all of its cells the two crystals have mixed, so the interface isn't abrupt: the barrier there is that of the mixed layer found, and not of the contact's own crystal and face, and the interface energy includes the heat of that reaction, as far as this thin cell and short search let it go", "the search could add or remove atoms at the chemical potentials given, as if from a reservoir, and the interface energy includes what that gained; had the two crystals been their only source, with pure elements left over or the alloy's proportions shifted, the same cells would give 0.69 J/m², or less if those elements reacted in turn"]}, "run_times": ["structure search with the learned potential PET-MAD, 6 runs (75 to 174 atoms): 234 to 698 s each on 16 vCPUs (AMD EPYC, Intel Xeon).", "r²SCAN relaxation in our DFT code, 3 runs (75 to 173 atoms): 133 to 249 s each on 16 vCPUs (AMD EPYC).", "r²SCAN single point in our DFT code (75 atoms): 369 s on 16 vCPUs (AMD EPYC).", "r²SCAN single point in our DFT code, 2 runs (173 atoms): 287 to 305 s each on 16 vCPUs (AMD EPYC)."]}